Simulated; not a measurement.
{"formula": "Ti2FeRh2CuAl2", "space_group": "P-4m2", "property": "electric field gradients and quadrupole couplings", "method": {"name": "r²SCAN", "program": "dft", "known_error": "In our tests on 74 crystals, none a known magnet or with a U, 83 quadrupole couplings lay typically 10% from the measured ones, but small ones can be far off, and in four salts with nearly degenerate d orbitals Fe's Mössbauer splittings were mostly 1.6 to 3 times too large."}, "notes": ["The gradients are for atoms at rest. Vzz is the tensor's principal value of largest size. A coupling is the size of eQVzz/h, for the isotope's tabulated quadrupole moment Q (Stone, IAEA, INDC(NDS)-0833, 2021). A site's number counts its element's sites in the structure's order.", "The gradients are those of the magnetic state, whose order, uneven filling of the orbitals or slight distortion can give a site a gradient or an asymmetry that the structure's symmetry forbids. Where it makes a site's atoms differ, the largest is given. An NQR line leaves out the hyperfine field of that order, which would split it.", "The remaining notes are on the crystal's structure and ground state.", "r²SCAN puts the magnetic metals Cr, Fe and Co too low in energy beside many of their compounds, so one that has been made can seem unstable, most of all where that element is among its competing phases.", "r²SCAN can give a metal moments that are too large, or that the real one lacks, and can choose the wrong order."], "caution": "Some of these results are doubtful; see the notes after them.", "values": {"sites": {"Ti": {"Vzz_1e21_V_per_m2": -0.97, "asymmetry": 1.0, "isotope": "49Ti", "quadrupole_coupling_size_MHz": 5.77, "highest_NQR_line_MHz": 1.1}, "Fe": {"Vzz_1e21_V_per_m2": -0.73, "asymmetry": 0.0}, "Rh1": {"Vzz_1e21_V_per_m2": 1.74, "asymmetry": 0.0}, "Rh2": {"Vzz_1e21_V_per_m2": -2.48, "asymmetry": 0.0}, "Cu": {"Vzz_1e21_V_per_m2": -0.1, "asymmetry": 0.0, "Vzz_axis": "along c", "isotope": "63Cu", "quadrupole_coupling_size_MHz": 0.548, "highest_NQR_line_MHz": 0.274}, "Al": {"Vzz_1e21_V_per_m2": -0.47, "asymmetry": 0.99, "isotope": "27Al", "quadrupole_coupling_size_MHz": 1.66, "highest_NQR_line_MHz": 0.439}}}, "structure": {"cell": {"a": 4.24, "c": 6.038}, "sites": [["Ti", "2g", 0, 0.5, 0.2414], ["Fe", "1a", 0, 0, 0], ["Rh", "1b", 0.5, 0.5, 0], ["Rh", "1d", 0, 0, 0.5], ["Cu", "1c", 0.5, 0.5, 0.5], ["Al", "2g", 0, 0.5, 0.7509]], "relaxed_in": "r²SCAN", "starting_structure": "a calculated one from the Open Quantum Materials Database"}, "ground_state": {"method": "r²SCAN", "program": "dft", "energy_above_hull_meV_per_atom": 12, "magnetic_order": "antiferromagnetic"}, "notes_on_the_results": {"notes": ["At Cu, a coarser mesh of k-points changes the gradient by 29%.", "By Löwdin's projections, Cu's d orbitals hold 9.69 electrons, and dxy + dx²−y² − (dxz + dyz)/2 − dz² is 0.00, with z along the axis of Vzz. These counts move charge from anions to cations, so they compare only between sites with like neighbours, and to about 0.03 electron. A positive imbalance makes Vzz more positive, but uneven p orbitals, which aren't counted, often outweigh it.", "At Ti, Fe, Rh1, Rh2 and Al, a coarser mesh of k-points may change the gradient by up to a quarter, or by 0.04 × 10²¹ V/m² where it is small.", "Where the asymmetry is near 1, Vzz's sign and axis say little."]}, "run_times": {"this_property": ["r²SCAN single point with electric field gradients, 2 runs (16 atoms, spin-polarised): 83 s (392 k-points) and 89 s (864 k-points) on 16 vCPUs (AMD EPYC).", "r²SCAN single point (16 atoms, 400 k-points, spin-polarised): 89 s on 16 vCPUs (AMD EPYC).", "Together these used 70 vCPU-minutes."]}}